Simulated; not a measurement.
{"formula": "Fe4O5", "space_group": "Cmcm", "property": "orbital make-up of the electronic states", "method": {"name": "r²SCAN+U (U = 2.5 eV on Fe), with Löwdin's projections of the states", "program": "our DFT code", "known_error": "In our tests on eleven compounds of Cr to Ni, VASP's U, which acts on other orbitals than our DFT code's, gave the d states 1 to 9 points more of the valence edge, in one made the lowest empty state another band's, and moved the d states' centre up by up to 0.4 eV and the anion's p down by up to 0.6 in the five where those were compared, while another choice of orbitals often changes a share by 10 to 60% of itself."}, "notes": ["Our DFT code projects the states on free atoms' orbitals, made orthogonal by Löwdin's method, and our own script averages over energy, so counts and shares are approximate.", "A shell's centre is the mean energy of the middle 80% of its filled states, over all its element's atoms, and its marks are the means around their 10% and 90% points. Its count includes its share of the bonds, so a formally empty shell has one too.", "What a shell has below the lowest energy that is counted, as in the 2s bands of N, O and F, is left out, so its count can be short.", "Energies are from the valence-band top, and states are counted down to −12 eV. A shell may have gaps between its marks, so its centre is a mean and needn't be a level. Weight in a distant band can pull a mark far out, and the centre too.", "The U lowers the filled states of the shell that it acts on and raises the empty ones, so these figures depend on its size.", "The shares of the highest filled and the lowest empty state are means over any states that are degenerate with them. Those within 0.3 eV can differ, since a flatter band nearby can outweigh that state.", "The rest of the states lies in shells that aren't named, such as most elements' outer s, or in no orbital, as between the atoms. Most metals' empty p shells aren't projected on, so their neighbours' counts and shares take in part of that weight.", "The remaining notes are on the crystal's structure and ground state.", "In our tests on oxides, the gap in r²SCAN with a U missed measured ones by 0.5 eV on average, and was about as often too wide as too narrow.", "r²SCAN+U can choose the wrong magnetic order, or give one to a crystal that really has none."], "caution": "The crystal's structure or ground state is in some doubt; see the notes after the results.", "values": {"filled_shells": {"Fe 3d": {"electrons_per_atom": 5.9, "centre_eV": -5.18, "lower_mark_eV": -8.0, "upper_mark_eV": -1.2}, "O 2p": {"electrons_per_atom": 5.2, "centre_eV": -4.2, "lower_mark_eV": -7.1, "upper_mark_eV": -1.7}}, "shares_within_0.3_eV_of_the_valence_band_top_percent": {"Fe 3d": 88, "O 2p": 11, "the rest": 1}, "shares_within_0.3_eV_of_the_conduction_band_bottom_percent": {"Fe 3d": 87, "O 2p": 11, "the rest": 2}, "shares_of_the_highest_filled_state_percent": {"Fe 3d": 86, "O 2p": 13, "the rest": 1}, "shares_of_the_lowest_empty_state_percent": {"Fe 3d": 89, "O 2p": 8, "the rest": 3}}, "structure": {"cell": {"a": 2.885, "b": 9.946, "c": 12.592}, "sites": [["Fe", "4a", 0, 0, 0], ["Fe", "4c", 0, 0.4944, 0.25], ["Fe", "8f", 0, 0.2625, 0.6156], ["O", "4c", 0, 0.8458, 0.25], ["O", "8f", 0, 0.0794, 0.1484], ["O", "8f", 0, 0.3654, 0.0358]], "relaxed_in": "r²SCAN+U (U = 2.5 eV on Fe)", "starting_structure": "a measured one from the Crystallography Open Database"}, "ground_state": {"method": "r²SCAN+U", "program": "our DFT code", "energy_above_hull_meV_per_atom": 68, "magnetic_order": "antiferromagnetic", "kind_of_order_is_decided_in_this_method": false}, "notes_on_the_results": {"notes": ["The remaining notes are on the crystal's structure and ground state.", "An atom of Fe has a shortest bond of 2.03 Å, against 2.20 in the starting structure.", "The lowest calculated mixture of competing phases rests on the fitted energy of Fe, with which that metal's compounds are usually off by 0.1 eV for each of its atoms, and seldom by over 0.3. Alloys and other metal-rich compounds of Fe are left out in r²SCAN+U, and one of them might lower the mixture.", "The magnetic order is undecided, since the lowest states are too close to rank with confidence.", "In its magnetic order, a distortion shifts atoms by up to 0.03 Å, which is averaged out in the structure that is given.", "The electrons with a U may settle in several states, and this is the lowest that a search found in this cell."]}, "run_times": {"this_property": ["Our DFT code, r²SCAN+U single point with density of states (36 atoms, 108 k-points, 550-point k-mesh for the density of states, spin-polarised): 4.2 min on 16 vCPUs (AMD EPYC)."]}}